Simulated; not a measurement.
{"formula": "LaY2Ni4In2", "space_group": "C2/m", "property": "optical response and colour of a metal", "method": {"name": "r²SCAN", "program": "dft", "known_error": "In our tests on 21 metals, its reflectance near 633 nm missed the measured one by 4 percentage points in the median, but by 19 to 28 in copper, TiN and AuAl₂, and in an earlier test by 38 in VN."}, "notes": ["The spectrum is that of independent particles, without local fields or spin–orbit coupling. The free electrons' damping isn't calculated, but taken as 0.1 eV. The transitions between bands are smeared by 0.1 eV, and their lifetimes, which would smooth peaks and dips, are left out.", "A reflectance is a flat surface's at normal incidence, and the colour is that of its mirror reflection in daylight. They and ε are means over polarisations. The film is free-standing and has that mean ε, and the sunlight is AM1.5G. The sphere is far smaller than the wavelength, and a value for a range is a mean over photon energy.", "r²SCAN misplaces the f levels of La, so the transitions from or to them are unreliable.", "The lowest plasmon is taken as the first energy at which ε₁ rises through zero with an ε₂ under 2, or under 5 if that zero is sharp. The strongest peak of energy loss can lie far higher. Over 8 eV ε₁ often grazes zero, so the plasmon can be many eV wide, and another zero could have counted. Its energy hasn't been tested against measurement."], "structure": {"cell": {"a": 9.919, "b": 4.334, "c": 8.429, "beta": 95.26}, "sites": [["La", "2a", 0, 0, 0], ["Y", "4i", 0.3703, 0, 0.6143], ["Ni", "4i", 0.0769, 0, 0.6174], ["Ni", "4i", 0.2627, 0, 0.9185], ["In", "4i", 0.3221, 0, 0.2281]], "relaxed_in": "r²SCAN", "starting_structure": "a calculated one from the Open Quantum Materials Database"}, "values": {"unscreened_plasma_energy_of_free_electrons_eV": 3.1, "least_unscreened_plasma_energy_over_polarisations_eV": 2.33, "polarisation_of_plasmon_and_onset": "in the direction in which the crystal conducts best", "lowest_plasmon_eV": 12.53, "interband_onset_eV": null, "reflectance_percent": {"450 nm": 51, "550 nm": 54, "633 nm": 55, "650 nm": 55}, "permittivity_at_633_nm": {"ε1": -2.7, "ε2": 18}, "interband_ε2": {"0.5 eV": 83, "0.75 eV": 47, "1 eV": 30, "1.25 eV": 23, "1.5 eV": 19, "2 eV": 18, "3 eV": 11, "5 eV": 6.1}, "plasmonic_quality_−ε1/ε2_at_633_nm": 0.15, "colour_CIELAB": {"L*": 78, "a*": 1, "b*": 3, "C*": 3}, "sunlight_absorbed_by_an_opaque_piece_percent": 41, "daylight_through_a_10_nm_film_percent": 28, "width_of_hyperbolic_range_eV": 0.0, "absorption_of_a_small_sphere_in_water_um2_per_um3": {"400 to 700 nm": 19, "700 to 1350 nm": 6.2}, "mean_interband_ε2_from_800_to_2500_nm": 37}, "ground_state": {"method": "r²SCAN", "program": "dft", "energy_above_hull_meV_per_atom": 66, "magnetic_order": "none"}, "notes_on_the_results": {"notes": ["The free electrons' plasma energy is 3.10 eV (4.0 along b, 2.7 at 34° from a and 2.3 at 29° from c). The plasmon is given for light polarised in the direction in which the crystal conducts best. That polarisation's ε₁ first rises through zero at 4.61 eV, but with an ε₂ of 5.3 that is too damped to count as a plasmon. The lowest zero that is sharp, or has little loss, is the plasmon at 12.53 eV.", "For light polarised in the direction in which the crystal conducts best, the ε₂ of the transitions between bands is already over 1 at 0.3 eV, the lowest energy that is looked at, so no onset is given. A clear window, in which it stays under 1 just above the plasmon, is looked for only where the plasmon lies under 5 eV.", "At 633 nm, depending on the polarisation, the reflectance runs from 54 to 57%, a contrast of 3 points.", "The absorption of a small sphere of it in water has no strong, clear peak between 0.5 and 5 eV, but rises to 70 μm² per μm³ by 5 eV. The sphere's plasmon needs ε₁ near −3.5 and a small ε₂.", "From 0.96 eV to 1.94 eV, ε₁ is negative for one polarisation and positive for another, and that is the widest of several such stretches. But to count as hyperbolic it has to be larger in size than ε₂ in both, and no such range is 0.05 eV wide. Within that stretch it comes nearest at 1.16 eV, where ε is −18 + 21i along b and 4.9 + 26i along a."]}, "run_times": {"this_property": ["r²SCAN single point with independent-particle optics (9 atoms, 360 k-points, 162 bands, k·p interpolation between the k-points): 3.8 min on 4 vCPUs (AMD EPYC)."]}}